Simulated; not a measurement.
{"formula": "LiSrPO4", "space_group": "P6_1", "property": "band gap under pressure", "method": {"name": "r²SCAN, from cells of slightly less and more volume with the shape and atoms relaxed, at 0 K", "program": "dft", "known_error": "In our tests of r²SCAN on nine mostly stiff crystals without moments, the gap's dE/d ln V was on average 1.0 eV from the measured one and its dE/dP 7 meV per GPa, though a soft crystal's error per GPa can be many times that."}, "notes": ["The remaining notes are on the crystal's structure and ground state.", "The gap in r²SCAN is typically 20 to 30% too narrow, by our tests."], "values": {"gap_slope_with_pressure_meV_per_GPa": 74.2, "gap_slope_with_log_volume_eV": -5.53, "least_direct_gap_slope_with_log_volume_eV": -5.37, "hydrostatic_bulk_modulus_GPa": 74.5}, "structure": {"cell": {"a": 4.99, "c": 24.661}, "sites": [["Li", "6a", 0.2802, 0.6108, 0], ["Sr", "6a", 0.0013, 0.0116, 0.3905], ["P", "6a", 0.2918, 0.6801, 0.8005], ["O", "6a", 0.0269, 0.3389, 0.3055], ["O", "6a", 0.0949, 0.6003, 0.1776], ["O", "6a", 0.1032, 0.7499, 0.4742], ["O", "6a", 0.1911, 0.6155, 0.0771]], "relaxed_in": "r²SCAN", "starting_structure": "a calculated one from the Materials Cloud three-dimensional crystals database, as copied in the data set Massive Atomic Diversity"}, "ground_state": {"method": "r²SCAN", "program": "dft", "energy_above_hull_meV_per_atom": 13, "band_gap_eV": 5.92, "magnetic_order": "none"}, "notes_on_the_results": {"notes": ["With 2% less and more volume (steps of 0.02 in ln V), and the shape and atoms relaxed, the pressure changes by +1.56 and −1.42 GPa, which is a bulk modulus of 74.5 GPa. Each 1% of volume changes a by 0.35% and c by 0.30%.", "The r²SCAN gap changes by +109 meV when squeezed and by −112 meV when stretched, so dE/d ln V is −5.53 eV and dE/dP is 74.2 meV per GPa.", "The least direct gap changes by +106 meV when squeezed and by −108 meV when stretched, so its dE/d ln V is −5.37 eV and its dE/dP is 72.0 meV per GPa."]}, "run_times": {"this_property": ["r²SCAN relaxation in a fixed cell, 5 runs (42 atoms, 128 k-points): from 35 s (2 steps) to 72 s (5 steps) on 16 vCPUs (AMD EPYC), summing to 4.3 min.", "r²SCAN single point with band energies, 3 runs (42 atoms, 25 k-points, bands at 16 k-points): 14 to 15 s each on 16 vCPUs (AMD EPYC), summing to 44 s.", "Together these used 80 vCPU-minutes."]}}